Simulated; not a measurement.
{"material": "PtSi on Ga₂AsP(001)", "family": "semiconductors under one contact", "design": {"semiconductor": "Ga2AsP", "face": "(001)", "contact": "PtSi"}, "name": "PtSi on Ga₂AsP(001)", "semiconductor": "Ga2AsP", "semiconductor_face": "(001)", "contact": "PtSi", "contact_structure": "MnP type", "contact_space_group": "Pnma", "spin": "none, so any magnetic order is left out", "terminating_element": null, "segregated_element": null, "method": "Periodic cells of alternating semiconductor and contact, each with two interfaces and its own orientation of the contact, which takes the strain. The learned potential PET-MAD chose each cell's endings and arrangement. Our DFT code then relaxed all but the semiconductor's middle in r²SCAN (PAW, 480 eV). A barrier joins r²SCAN's Fermi level to the bulk's HSE06 band edges through the electrostatic potential in that middle, with spin–orbit coupling in the valence edge. It and the interface energy are means of the cell's two interfaces. The interface energy is against the bulk semiconductor and the strained contact, whose strain energy is the learned potential's, at the chemical potentials given, which are in the middle of any range that is left free, and against the pure element for any added atoms. That with no reservoir has each cell at the potentials that favour it least, of those that the two crystals allow with the difference between the two mixed elements held as given. A relaxation has settled once its forces are under 0.12 eV/Å and the next step promises under 0.03 eV, or once they are under 0.35 eV/Å and two steps have gained under 0.03 eV.", "check_against_measurements": {"summary": "The calculated electron barriers were compared with 84 published values, for cleanly laid metals and a few silicides on 16 semiconductors, and their difference between two semiconductors under one contact was 0.42 eV off (root mean square), or 0.38 eV without two partly finished cases. Diamond, SiC, GaN and ZnO were then set aside, as their barriers had been 0.6 to 1.2 eV off in separate checks of changing the contact, and on the other eleven it was 0.30 eV off, against 0.58 eV for predicting none, with barriers that were 0.16 eV too low on average, and nearly 0.4 eV on ZnS, ZnTe and CdTe. The difference between two contacts on one III–V crystal was worse than predicting none, and so was that between two nitrides or other such compounds on Si or Ge. On Ge, counting a later comparison, six of the seven contacts that were calculated under 0.35 eV measure 0.49 to 0.60. The ordered alloys, InAs, GaSb, AlSb, AlP, BP, BAs, BeTe, CdSe, the polar faces of CdS, compound contacts on any of these but Si and Ge, hole barriers, interface energies and the effect of changing the face are unchecked.", "properties": {"electron barrier": {"bar": "missed, with an error in a change of 0.42 eV, against a bar of 0.40 and 1.50 for predicting no change, once two partly finished cases are counted", "least_change_taken_as_resolved": "0.45 eV"}}, "failed": {"a barrier's change between two contacts on one III–V crystal": "an error in a change of 0.22 eV, against a bar of 0.40 and 0.17 for predicting no change", "a barrier's change between two nitrides or other such compounds on Si or Ge": "an error in a change of 0.36 eV, against a bar of 0.40 and 0.26 for predicting no change"}}, "notes": ["arsenic's chemical potential is against its layers as r²SCAN relaxed them, which lie much further apart than in grey arsenic", "every interface is clean and at 0 K; the search lets the outer 3 to 4 Å of each crystal mix, which for a reactive metal can take up most or all of the contact, as that may be only 11 Å thick", "the search is short and can miss the lowest arrangement, and the barriers have no image lowering or band bending", "the k-mesh is shifted to leave out the zone's centre, so states at a band's very edge aren't sampled; a negative barrier means that the Fermi level lies in the band, and its size is rough", "VASP supplied the band edges' small steps from the k-mesh to the true extrema, and the spin–orbit shift", "the two mixed elements' chemical potentials differ as the energies of formation of GaAs and GaP do, or as nearly as the contact allows", "Ga₂AsP is an ordered crystal, which stands for the alloy with equal parts"], "caution": "Some of these results are doubtful; see the notes after them.", "electron_barrier_eV": 1.17, "hole_barrier_eV": 0.64, "hse06_band_gap_eV": 1.81, "interface_energy_J_per_m2": 0.72, "interface_energy_with_no_reservoir_J_per_m2": 1.38, "values_are": "means over the cells", "cells_without_a_result": 0, "barrier_standard_error_eV": 0.08, "barrier_standard_error_is": "from the 0.14 eV by which such a contact's cells usually scatter", "chemical_potentials_against_the_elements_eV": {"Ga": -0.44, "As": -0.44, "P": -0.59, "Pt": -0.69, "Si": -0.69}, "cells": [{"contact_face": "(001)", "contact_strains_percent": [2.6, -1.0], "area_angstrom2": 61.8, "formula": "As20Ga40P16Pt30Si24", "electron_barrier_eV": 1.11, "hole_barrier_eV": 0.7, "interface_energy_J_per_m2": 0.65, "k_mesh": [6, 2, 1], "largest_force_eV_per_angstrom": 0.071, "relaxation_settled": true, "thickest_mixed_layer_angstrom": 0.0, "contact_atoms": 54, "contact_atoms_over_3.6_angstrom_from_the_semiconductors": 31, "structure_from_the_learned_potential": {"lattice_angstrom": [[3.93, 3.931, 0.0], [-7.861, 7.861, 0.0], [3.146, -3.167, 40.415]], "species": ["Pt", "Pt", "Pt", "Si", "Si", "Si", "Si", "Si", "Si", "Pt", "Pt", "Pt", "Pt", "Pt", "Pt", "Ga", "Ga", "Ga", "Ga", "As", "As", "As", "As", "Ga", "Ga", "Ga", "Ga", "P", "P", "P", "P", "Ga", "Ga", "Ga", "Ga", "As", "As", "As", "As", "Ga", "Ga", "Ga", "Ga", "P", "P", "P", "P", "Ga", "Ga", "Ga", "Ga", "As", "As", "As", "As", "Ga", "Ga", "Ga", "Ga", "P", "P", "P", "P", "Ga", "Ga", "Ga", "Ga", "As", "As", "As", "As", "Ga", "Ga", "Ga", "Ga", "P", "P", "P", "P", "Ga", "Ga", "Ga", "Ga", "As", "As", "As", "As", "Ga", "Ga", "Ga", "Ga", "Pt", "Pt", "Pt", "Pt", "Pt", "Pt", "Si", "Si", "Si", "Si", "Si", "Si", "Pt", "Pt", "Pt", "Pt", "Pt", "Pt", "Si", "Si", "Si", "Si", "Si", "Si", "Pt", "Pt", "Pt", "Pt", "Pt", "Pt", "Si", "Si", "Si", "Si", "Si", "Si", "Pt", "Pt", "Pt"], "cartesian_positions_angstrom": [[2.155, 4.056, -15.638], [-0.521, 6.666, -15.568], [-3.116, 9.362, -15.547], [-5.535, 9.343, -14.94], [-0.357, 4.024, -14.874], [-3.012, 6.522, -14.706], [-0.549, 1.344, -13.814], [-3.314, 3.784, -13.713], [-5.705, 6.404, -13.673], [0.95, 5.279, -13.331], [-1.821, 7.975, -13.266], [-4.421, 10.708, -13.229], [-6.236, 8.549, -12.786], [-1.177, 3.446, -12.708], [-3.565, 5.781, -12.4], [1.234, 3.129, -11.937], [-0.998, 5.96, -11.876], [-3.891, 8.375, -11.836], [-7.647, 7.691, -10.896], [-0.009, 2.047, -9.874], [-3.893, 5.252, -9.853], [-0.071, 6.638, -9.676], [-3.868, 9.585, -9.645], [1.93, 1.93, -8.326], [-2.005, 5.92, -8.322], [-1.963, 2.079, -8.345], [-5.808, 5.786, -8.303], [-1.993, 7.824, -6.904], [-5.885, 7.812, -6.99], [1.953, 3.96, -7.034], [-1.935, 3.976, -6.939], [-3.93, 3.931, -5.61], [-3.93, 7.862, -5.61], [0.0, 0.0, -5.61], [0.0, 3.931, -5.61], [-3.93, 5.896, -4.171], [-3.93, 9.827, -4.171], [0.0, 1.965, -4.171], [0.0, 5.896, -4.171], [-1.965, 9.827, -2.731], [-5.896, 9.827, -2.731], [1.965, 5.896, -2.731], [-1.965, 5.896, -2.731], [-1.965, 7.862, -1.39], [-5.896, 7.862, -1.39], [1.965, 3.931, -1.39], [-1.965, 3.931, -1.39], [-3.93, 3.931, -0.048], [-3.93, 7.862, -0.048], [0.0, 0.0, -0.048], [0.0, 3.931, -0.048], [-3.93, 5.896, 1.39], [-3.93, 9.827, 1.39], [0.0, 1.965, 1.39], [0.0, 5.896, 1.39], [-1.965, 9.827, 2.83], [-5.896, 9.827, 2.83], [1.965, 5.896, 2.83], [-1.965, 5.896, 2.83], [-1.965, 7.862, 4.172], [-5.896, 7.862, 4.172], [1.965, 3.931, 4.172], [-1.965, 3.931, 4.172], [-3.93, 3.931, 5.513], [-3.93, 7.862, 5.513], [0.0, 0.0, 5.513], [0.0, 3.931, 5.513], [-3.9, 5.878, 6.953], [-3.938, 9.818, 6.941], [-0.009, 1.98, 6.941], [-0.013, 5.907, 6.977], [-1.951, 9.784, 8.34], [1.952, 1.973, 8.37], [-1.959, 2.015, 8.39], [-1.967, 5.883, 8.451], [-5.932, 7.814, 9.64], [2.018, 3.977, 9.7], [-2.022, 7.873, 9.774], [-1.931, 3.922, 9.85], [-4.058, 7.95, 11.065], [-3.894, 11.747, 11.076], [0.142, 3.93, 11.132], [-0.048, 7.832, 11.115], [-4.183, 5.965, 12.42], [0.757, 1.883, 12.446], [-4.565, 9.862, 12.618], [0.075, 5.895, 12.654], [-2.148, 6.108, 13.672], [-5.366, 5.916, 14.626], [0.08, 0.951, 14.647], [-2.763, 3.165, 14.707], [-4.046, 10.179, 15.178], [1.494, 4.694, 15.509], [-1.276, 7.497, 15.571], [-3.033, 5.366, 15.999], [-5.773, 7.981, 16.043], [-0.614, 2.895, 16.1], [-3.416, 8.037, 16.453], [1.824, 2.553, 16.497], [-0.605, 5.327, 16.599], [-3.298, 10.724, 17.485], [2.075, 5.523, 17.666], [-0.468, 8.196, 17.722], [-4.382, 6.682, 18.323], [0.78, 1.417, 18.35], [-1.825, 4.095, 18.418], [-2.638, 8.851, 18.854], [2.608, 3.527, 18.911], [0.029, 6.168, 18.95], [-5.082, 8.719, 19.584], [0.166, 3.461, 19.63], [-2.455, 6.137, 19.622], [-5.189, 5.985, 20.588], [0.023, 0.721, 20.618], [-2.552, 3.361, 20.663], [-3.968, 10.086, 21.258], [1.29, 4.833, 21.288], [-1.324, 7.491, 21.243], [-5.75, 7.941, 21.906], [-0.492, 2.68, 21.94], [-3.092, 5.329, 21.951], [-3.288, 8.024, 22.535], [1.935, 2.742, 22.579], [-0.665, 5.39, 22.604], [-3.189, 10.745, 23.569], [2.067, 5.495, 23.613], [-0.518, 8.126, 23.572], [-4.421, 6.679, 24.248], [0.801, 1.399, 24.288], [-1.738, 4.014, 24.337]]}, "structure_relaxed_in_r2scan": {"lattice_angstrom": [[3.93, 3.931, 0.0], [-7.861, 7.861, 0.0], [3.067, -3.102, 40.327]], "species": ["Pt", "Pt", "Pt", "Si", "Si", "Si", "Si", "Si", "Si", "Pt", "Pt", "Pt", "Pt", "Pt", "Pt", "Ga", "Ga", "Ga", "Ga", "As", "As", "As", "As", "Ga", "Ga", "Ga", "Ga", "P", "P", "P", "P", "Ga", "Ga", "Ga", "Ga", "As", "As", "As", "As", "Ga", "Ga", "Ga", "Ga", "P", "P", "P", "P", "Ga", "Ga", "Ga", "Ga", "As", "As", "As", "As", "Ga", "Ga", "Ga", "Ga", "P", "P", "P", "P", "Ga", "Ga", "Ga", "Ga", "As", "As", "As", "As", "Ga", "Ga", "Ga", "Ga", "P", "P", "P", "P", "Ga", "Ga", "Ga", "Ga", "As", "As", "As", "As", "Ga", "Ga", "Ga", "Ga", "Pt", "Pt", "Pt", "Pt", "Pt", "Pt", "Si", "Si", "Si", "Si", "Si", "Si", "Pt", "Pt", "Pt", "Pt", "Pt", "Pt", "Si", "Si", "Si", "Si", "Si", "Si", "Pt", "Pt", "Pt", "Pt", "Pt", "Pt", "Si", "Si", "Si", "Si", "Si", "Si", "Pt", "Pt", "Pt"], "cartesian_positions_angstrom": [[2.282, 3.998, -15.605], [-0.369, 6.618, -15.537], [-2.998, 9.277, -15.546], [-5.547, 9.292, -14.927], [-0.348, 4.031, -14.859], [-3.01, 6.565, -14.714], [-0.468, 1.263, -13.815], [-3.248, 3.784, -13.632], [-5.683, 6.383, -13.712], [0.982, 5.244, -13.304], [-1.77, 7.914, -13.234], [-4.32, 10.575, -13.233], [-6.207, 8.495, -12.769], [-1.081, 3.342, -12.705], [-3.641, 5.839, -12.431], [1.381, 3.156, -11.908], [-0.987, 5.91, -11.861], [-3.851, 8.398, -11.764], [-7.537, 7.69, -10.849], [-0.035, 2.053, -9.863], [-3.895, 5.25, -9.838], [-0.06, 6.658, -9.669], [-3.864, 9.596, -9.589], [1.91, 1.941, -8.314], [-1.996, 5.918, -8.312], [-1.961, 2.079, -8.325], [-5.792, 5.797, -8.265], [-1.99, 7.824, -6.89], [-5.889, 7.821, -6.972], [1.95, 3.965, -7.016], [-1.939, 3.98, -6.924], [-3.93, 3.931, -5.61], [-3.93, 7.862, -5.61], [0.0, 0.0, -5.61], [0.0, 3.931, -5.61], [-3.93, 5.896, -4.171], [-3.93, 9.827, -4.171], [0.0, 1.965, -4.171], [0.0, 5.896, -4.171], [-1.965, 9.827, -2.731], [-5.896, 9.827, -2.731], [1.965, 5.896, -2.731], [-1.965, 5.896, -2.731], [-1.965, 7.862, -1.39], [-5.896, 7.862, -1.39], [1.965, 3.931, -1.39], [-1.965, 3.931, -1.39], [-3.93, 3.931, -0.048], [-3.93, 7.862, -0.048], [0.0, 0.0, -0.048], [0.0, 3.931, -0.048], [-3.93, 5.896, 1.39], [-3.93, 9.827, 1.39], [0.0, 1.965, 1.39], [0.0, 5.896, 1.39], [-1.965, 9.827, 2.83], [-5.896, 9.827, 2.83], [1.965, 5.896, 2.83], [-1.965, 5.896, 2.83], [-1.965, 7.862, 4.172], [-5.896, 7.862, 4.172], [1.965, 3.931, 4.172], [-1.965, 3.931, 4.172], [-3.93, 3.931, 5.513], [-3.93, 7.862, 5.513], [0.0, 0.0, 5.513], [0.0, 3.931, 5.513], [-3.895, 5.876, 6.949], [-3.926, 9.815, 6.943], [-0.005, 1.978, 6.938], [-0.012, 5.903, 6.973], [-1.937, 9.764, 8.349], [1.958, 1.961, 8.368], [-1.958, 2.001, 8.386], [-1.967, 5.869, 8.452], [-5.926, 7.803, 9.63], [2.022, 3.959, 9.683], [-2.001, 7.853, 9.769], [-1.92, 3.901, 9.834], [-4.043, 7.95, 11.035], [-3.895, 11.736, 11.062], [0.144, 3.915, 11.114], [-0.023, 7.789, 11.117], [-4.159, 5.951, 12.374], [0.776, 1.872, 12.438], [-4.568, 9.844, 12.608], [0.095, 5.841, 12.653], [-2.134, 6.19, 13.635], [-5.347, 5.931, 14.552], [0.036, 0.942, 14.636], [-2.722, 3.298, 14.692], [-3.977, 10.08, 15.213], [1.396, 4.766, 15.496], [-1.315, 7.506, 15.557], [-3.163, 5.46, 16.012], [-5.828, 8.014, 16.017], [-0.636, 2.9, 16.089], [-3.431, 8.03, 16.49], [1.833, 2.601, 16.422], [-0.684, 5.384, 16.602], [-3.241, 10.698, 17.498], [2.089, 5.498, 17.649], [-0.508, 8.159, 17.714], [-4.464, 6.782, 18.328], [0.736, 1.549, 18.324], [-1.883, 4.202, 18.389], [-2.557, 8.817, 18.894], [2.718, 3.499, 18.866], [0.135, 6.12, 18.935], [-5.132, 8.778, 19.575], [0.122, 3.528, 19.602], [-2.53, 6.168, 19.621], [-5.234, 6.069, 20.603], [0.002, 0.806, 20.587], [-2.601, 3.456, 20.636], [-3.897, 10.045, 21.214], [1.381, 4.777, 21.226], [-1.245, 7.419, 21.174], [-5.857, 8.084, 21.887], [-0.59, 2.808, 21.896], [-3.217, 5.46, 21.936], [-3.25, 8.033, 22.476], [1.963, 2.774, 22.526], [-0.636, 5.402, 22.506], [-3.182, 10.762, 23.51], [2.07, 5.505, 23.536], [-0.543, 8.11, 23.49], [-4.515, 6.836, 24.179], [0.726, 1.559, 24.245], [-1.82, 4.144, 24.213]]}}, {"contact_face": "(100)", "contact_strains_percent": [2.6, -6.5], "area_angstrom2": 61.8, "formula": "As20Ga44P20Pt37Si30", "electron_barrier_eV": 1.15, "hole_barrier_eV": 0.66, "interface_energy_J_per_m2": 0.67, "rough_electron_barriers_at_the_semiconductors_upper_and_lower_faces_from_the_field_in_its_middle_eV": [1.1, 1.2], "k_mesh": [6, 2, 1], "largest_force_eV_per_angstrom": 0.08, "relaxation_settled": true, "thickest_mixed_layer_angstrom": 1.0, "contact_atoms": 67, "contact_atoms_over_3.6_angstrom_from_the_semiconductors": 45, "structure_from_the_learned_potential": {"lattice_angstrom": [[3.93, 3.931, 0.0], [-7.861, 7.861, 0.0], [-0.81, -3.089, 46.034]], "species": ["Pt", "Pt", "Pt", "Pt", "Pt", "Pt", "Si", "Si", "Si", "Si", "Si", "Si", "Pt", "Pt", "Pt", "Pt", "Pt", "Pt", "Ga", "Ga", "Ga", "Pt", "Ga", "P", "P", "P", "P", "Ga", "Ga", "Ga", "Ga", "As", "As", "As", "As", "Ga", "Ga", "Ga", "Ga", "P", "P", "P", "P", "Ga", "Ga", "Ga", "Ga", "As", "As", "As", "As", "Ga", "Ga", "Ga", "Ga", "P", "P", "P", "P", "Ga", "Ga", "Ga", "Ga", "As", "As", "As", "As", "Ga", "Ga", "Ga", "Ga", "P", "P", "P", "P", "Ga", "Ga", "Ga", "Ga", "As", "As", "As", "As", "Ga", "Ga", "Ga", "Ga", "P", "P", "P", "P", "Ga", "Ga", "Ga", "Ga", "As", "As", "As", "As", "Ga", "Ga", "Ga", "Ga", "Pt", "Pt", "Pt", "Pt", "Pt", "Pt", "Si", "Si", "Si", "Si", "Si", "Si", "Pt", "Pt", "Pt", "Pt", "Pt", "Pt", "Si", "Si", "Si", "Si", "Si", "Si", "Pt", "Pt", "Pt", "Pt", "Pt", "Pt", "Si", "Si", "Si", "Si", "Si", "Si", "Pt", "Pt", "Pt", "Pt", "Pt", "Pt", "Si", "Si", "Si", "Si", "Si", "Si"], "cartesian_positions_angstrom": [[-1.243, 4.231, -18.887], [-3.881, 6.804, -18.712], [1.298, 1.611, -18.65], [1.562, 4.409, -18.734], [-1.096, 7.043, -18.571], [-3.766, 9.644, -18.48], [1.15, 6.593, -17.783], [3.655, 3.993, -17.582], [-1.661, 9.135, -17.47], [0.801, 3.642, -16.641], [-2.04, 6.262, -16.523], [-4.502, 8.928, -16.31], [-1.538, 3.881, -16.072], [-4.391, 6.558, -15.94], [0.766, 1.435, -15.76], [0.393, 5.834, -15.63], [2.941, 3.244, -15.346], [-2.286, 8.358, -15.036], [-3.765, 4.303, -14.798], [-6.44, 6.914, -14.494], [-1.45, 1.972, -14.135], [-1.97, 5.758, -13.967], [1.724, 1.999, -13.492], [-2.037, 7.687, -12.679], [-1.852, 3.904, -12.595], [2.006, 4.074, -12.493], [-5.942, 7.862, -12.38], [0.001, 7.822, -11.335], [-3.891, 7.816, -11.2], [0.013, 4.006, -11.144], [3.896, 3.929, -11.074], [-3.931, 5.833, -9.8], [-0.002, 5.957, -9.736], [-3.933, 9.78, -9.73], [0.004, 2.007, -9.716], [-1.984, 5.892, -8.326], [-5.88, 5.874, -8.322], [-1.967, 1.994, -8.295], [-5.893, 9.814, -8.284], [-1.969, 7.85, -6.961], [-5.894, 7.839, -6.958], [1.968, 3.939, -6.96], [-1.966, 3.947, -6.948], [-3.93, 3.931, -5.61], [-3.93, 7.862, -5.61], [0.0, 0.0, -5.61], [0.0, 3.931, -5.61], [-3.93, 5.896, -4.171], [-3.93, 9.827, -4.171], [0.0, 1.965, -4.171], [0.0, 5.896, -4.171], [-1.965, 9.827, -2.731], [-5.896, 9.827, -2.731], [1.965, 5.896, -2.731], [-1.965, 5.896, -2.731], [-1.965, 7.862, -1.39], [-5.896, 7.862, -1.39], [1.965, 3.931, -1.39], [-1.965, 3.931, -1.39], [-3.93, 3.931, -0.048], [-3.93, 7.862, -0.048], [0.0, 0.0, -0.048], [0.0, 3.931, -0.048], [-3.93, 5.896, 1.39], [-3.93, 9.827, 1.39], [0.0, 1.965, 1.39], [0.0, 5.896, 1.39], [-1.965, 9.827, 2.83], [-5.896, 9.827, 2.83], [1.965, 5.896, 2.83], [-1.965, 5.896, 2.83], [-1.965, 7.862, 4.172], [-5.896, 7.862, 4.172], [1.965, 3.931, 4.172], [-1.965, 3.931, 4.172], [-3.93, 3.931, 5.513], [-3.93, 7.862, 5.513], [0.0, 0.0, 5.513], [0.0, 3.931, 5.513], [-3.938, 5.908, 6.943], [-3.944, 9.839, 6.976], [0.025, 1.946, 6.956], [-0.009, 5.887, 6.942], [1.97, 5.85, 8.345], [-1.978, 5.894, 8.376], [-5.889, 5.948, 8.384], [-5.9, 9.826, 8.447], [-2.005, 3.873, 9.656], [-1.92, 7.906, 9.691], [1.897, 3.947, 9.782], [-5.85, 7.86, 9.833], [3.89, 3.933, 11.082], [0.017, 7.804, 11.071], [-0.138, 3.998, 11.102], [-3.792, 7.865, 11.131], [-3.193, 5.816, 12.432], [-0.205, 1.993, 12.464], [-3.852, 9.864, 12.575], [-0.661, 5.932, 12.617], [1.842, 2.07, 13.714], [-1.529, 1.771, 14.584], [-3.758, 4.874, 14.656], [-6.681, 6.751, 14.714], [-0.097, 6.327, 15.1], [2.709, 3.466, 15.601], [-2.196, 8.437, 15.733], [-1.703, 3.904, 15.913], [-6.672, 8.947, 16.015], [-4.48, 6.784, 16.147], [-4.364, 9.126, 16.633], [-2.099, 6.163, 16.587], [0.484, 3.403, 16.59], [0.795, 6.644, 17.441], [3.622, 4.105, 17.778], [-1.671, 9.436, 17.872], [1.356, 4.57, 18.519], [-1.254, 7.193, 18.641], [-3.847, 9.843, 18.826], [1.158, 1.803, 18.814], [-1.489, 4.426, 18.707], [-4.054, 7.05, 18.979], [-3.619, 4.806, 19.64], [-6.231, 7.51, 19.776], [-1.066, 2.244, 19.526], [-2.925, 8.115, 20.771], [2.301, 2.887, 20.639], [-0.33, 5.504, 20.524], [-0.72, 7.661, 21.552], [-3.392, 10.301, 21.636], [1.868, 5.091, 21.438], [-4.52, 6.525, 21.807], [0.747, 1.287, 21.658], [-1.887, 3.935, 21.603], [-2.299, 6.096, 22.598], [-4.956, 8.723, 22.642], [0.293, 3.507, 22.478], [-1.672, 9.396, 23.648], [3.548, 4.139, 23.5], [0.932, 6.796, 23.48], [-1.237, 7.198, 24.465], [-3.88, 9.848, 24.494], [1.348, 4.587, 24.33], [-4.028, 7.052, 24.695], [1.203, 1.776, 24.487], [-1.443, 4.434, 24.544], [-3.6, 4.837, 25.523], [-6.234, 7.469, 25.522], [-0.984, 2.244, 25.352], [-2.97, 8.105, 26.606], [2.312, 2.886, 26.354], [-0.351, 5.495, 26.436]]}, "structure_relaxed_in_r2scan": {"lattice_angstrom": [[3.93, 3.931, 0.0], [-7.861, 7.861, 0.0], [-0.772, -3.084, 45.944]], "species": ["Pt", "Pt", "Pt", "Pt", "Pt", "Pt", "Si", "Si", "Si", "Si", "Si", "Si", "Pt", "Pt", "Pt", "Pt", "Pt", "Pt", "Ga", "Ga", "Ga", "Pt", "Ga", "P", "P", "P", "P", "Ga", "Ga", "Ga", "Ga", "As", "As", "As", "As", "Ga", "Ga", "Ga", "Ga", "P", "P", "P", "P", "Ga", "Ga", "Ga", "Ga", "As", "As", "As", "As", "Ga", "Ga", "Ga", "Ga", "P", "P", "P", "P", "Ga", "Ga", "Ga", "Ga", "As", "As", "As", "As", "Ga", "Ga", "Ga", "Ga", "P", "P", "P", "P", "Ga", "Ga", "Ga", "Ga", "As", "As", "As", "As", "Ga", "Ga", "Ga", "Ga", "P", "P", "P", "P", "Ga", "Ga", "Ga", "Ga", "As", "As", "As", "As", "Ga", "Ga", "Ga", "Ga", "Pt", "Pt", "Pt", "Pt", "Pt", "Pt", "Si", "Si", "Si", "Si", "Si", "Si", "Pt", "Pt", "Pt", "Pt", "Pt", "Pt", "Si", "Si", "Si", "Si", "Si", "Si", "Pt", "Pt", "Pt", "Pt", "Pt", "Pt", "Si", "Si", "Si", "Si", "Si", "Si", "Pt", "Pt", "Pt", "Pt", "Pt", "Pt", "Si", "Si", "Si", "Si", "Si", "Si"], "cartesian_positions_angstrom": [[-1.301, 4.197, -18.84], [-3.947, 6.769, -18.724], [1.244, 1.567, -18.62], [1.542, 4.403, -18.695], [-1.145, 7.06, -18.57], [-3.824, 9.662, -18.431], [1.085, 6.592, -17.728], [3.617, 4.007, -17.515], [-1.699, 9.156, -17.461], [0.761, 3.743, -16.595], [-2.098, 6.298, -16.519], [-4.577, 8.972, -16.261], [-1.577, 3.93, -16.066], [-4.44, 6.61, -15.984], [0.693, 1.528, -15.724], [0.303, 5.9, -15.568], [2.901, 3.289, -15.285], [-2.305, 8.327, -15.013], [-3.784, 4.426, -14.87], [-6.463, 6.894, -14.507], [-1.466, 2.031, -14.135], [-1.929, 5.743, -13.894], [1.701, 2.0, -13.468], [-2.029, 7.695, -12.651], [-1.827, 3.881, -12.546], [2.029, 4.1, -12.508], [-5.917, 7.86, -12.398], [-0.001, 7.808, -11.319], [-3.873, 7.814, -11.185], [0.036, 3.986, -11.134], [3.918, 3.931, -11.088], [-3.915, 5.828, -9.788], [0.01, 5.94, -9.726], [-3.926, 9.784, -9.729], [0.023, 1.995, -9.705], [-1.973, 5.882, -8.312], [-5.871, 5.874, -8.317], [-1.958, 1.984, -8.287], [-5.878, 9.813, -8.273], [-1.966, 7.848, -6.959], [-5.89, 7.839, -6.954], [1.972, 3.933, -6.954], [-1.962, 3.936, -6.944], [-3.93, 3.931, -5.61], [-3.93, 7.862, -5.61], [0.0, 0.0, -5.61], [0.0, 3.931, -5.61], [-3.93, 5.896, -4.171], [-3.93, 9.827, -4.171], [0.0, 1.965, -4.171], [0.0, 5.896, -4.171], [-1.965, 9.827, -2.731], [-5.896, 9.827, -2.731], [1.965, 5.896, -2.731], [-1.965, 5.896, -2.731], [-1.965, 7.862, -1.39], [-5.896, 7.862, -1.39], [1.965, 3.931, -1.39], [-1.965, 3.931, -1.39], [-3.93, 3.931, -0.048], [-3.93, 7.862, -0.048], [0.0, 0.0, -0.048], [0.0, 3.931, -0.048], [-3.93, 5.896, 1.39], [-3.93, 9.827, 1.39], [0.0, 1.965, 1.39], [0.0, 5.896, 1.39], [-1.965, 9.827, 2.83], [-5.896, 9.827, 2.83], [1.965, 5.896, 2.83], [-1.965, 5.896, 2.83], [-1.965, 7.862, 4.172], [-5.896, 7.862, 4.172], [1.965, 3.931, 4.172], [-1.965, 3.931, 4.172], [-3.93, 3.931, 5.513], [-3.93, 7.862, 5.513], [0.0, 0.0, 5.513], [0.0, 3.931, 5.513], [-3.936, 5.913, 6.947], [-3.942, 9.844, 6.974], [0.03, 1.952, 6.956], [-0.007, 5.894, 6.946], [1.98, 5.864, 8.351], [-1.978, 5.916, 8.39], [-5.892, 5.963, 8.394], [-5.893, 9.836, 8.456], [-1.989, 3.894, 9.651], [-1.931, 7.932, 9.704], [1.913, 3.963, 9.778], [-5.852, 7.876, 9.84], [3.895, 3.959, 11.1], [0.025, 7.833, 11.056], [-0.118, 4.039, 11.088], [-3.803, 7.866, 11.156], [-3.154, 5.827, 12.442], [-0.224, 2.043, 12.462], [-3.856, 9.895, 12.612], [-0.647, 5.972, 12.611], [1.815, 2.057, 13.716], [-1.537, 1.834, 14.595], [-3.712, 4.86, 14.667], [-6.624, 6.809, 14.712], [-0.098, 6.306, 15.138], [2.709, 3.499, 15.584], [-2.227, 8.445, 15.648], [-1.712, 3.944, 15.966], [-6.706, 9.016, 16.019], [-4.475, 6.785, 16.136], [-4.367, 9.131, 16.624], [-2.097, 6.208, 16.617], [0.484, 3.471, 16.578], [0.823, 6.661, 17.464], [3.619, 4.093, 17.771], [-1.661, 9.373, 17.806], [1.355, 4.571, 18.528], [-1.229, 7.173, 18.665], [-3.822, 9.829, 18.811], [1.151, 1.76, 18.816], [-1.518, 4.382, 18.754], [-4.078, 7.011, 18.924], [-3.64, 4.799, 19.691], [-6.22, 7.475, 19.807], [-1.056, 2.212, 19.583], [-2.923, 8.071, 20.716], [2.327, 2.828, 20.624], [-0.305, 5.448, 20.541], [-0.735, 7.594, 21.553], [-3.381, 10.22, 21.636], [1.889, 4.997, 21.453], [-4.494, 6.475, 21.73], [0.78, 1.228, 21.627], [-1.861, 3.875, 21.582], [-2.318, 6.034, 22.596], [-4.953, 8.652, 22.654], [0.298, 3.434, 22.502], [-1.723, 9.373, 23.545], [3.504, 4.119, 23.428], [0.896, 6.762, 23.41], [-1.269, 7.195, 24.418], [-3.919, 9.848, 24.472], [1.319, 4.592, 24.328], [-4.09, 7.032, 24.626], [1.147, 1.764, 24.439], [-1.481, 4.406, 24.464], [-3.624, 4.832, 25.444], [-6.267, 7.465, 25.472], [-1.007, 2.248, 25.332], [-2.982, 8.09, 26.486], [2.304, 2.881, 26.274], [-0.351, 5.478, 26.315]]}}, {"contact_face": "(010)", "contact_strains_percent": [-1.0, -6.5], "area_angstrom2": 61.8, "formula": "As20Ga40P18Pt34Si31", "electron_barrier_eV": 1.25, "hole_barrier_eV": 0.56, "interface_energy_J_per_m2": 0.84, "rough_electron_barriers_at_the_semiconductors_upper_and_lower_faces_from_the_field_in_its_middle_eV": [1.03, 1.46], "k_mesh": [4, 4, 1], "largest_force_eV_per_angstrom": 0.033, "relaxation_settled": true, "thickest_mixed_layer_angstrom": 0.0, "contact_atoms": 65, "contact_atoms_over_3.6_angstrom_from_the_semiconductors": 46, "structure_from_the_learned_potential": {"lattice_angstrom": [[7.861, 0.0, 0.0], [0.0, 7.861, 0.0], [-3.829, 2.187, 42.951]], "species": ["Pt", "Pt", "Si", "Si", "Pt", "Si", "Pt", "Si", "Pt", "Pt", "Si", "Si", "Si", "Pt", "Pt", "P", "P", "Ga", "Ga", "Ga", "Ga", "As", "As", "As", "As", "Ga", "Ga", "Ga", "Ga", "P", "P", "P", "P", "Ga", "Ga", "Ga", "Ga", "As", "As", "As", "As", "Ga", "Ga", "Ga", "Ga", "P", "P", "P", "P", "Ga", "Ga", "Ga", "Ga", "As", "As", "As", "As", "Ga", "Ga", "Ga", "Ga", "P", "P", "P", "P", "Ga", "Ga", "Ga", "Ga", "As", "As", "As", "As", "Ga", "Ga", "Ga", "Ga", "P", "P", "P", "P", "Ga", "Ga", "Ga", "Ga", "As", "As", "As", "As", "Ga", "Ga", "Ga", "Ga", "Pt", "Pt", "Si", "Si", "Pt", "Pt", "Si", "Si", "Pt", "Pt", "Pt", "Pt", "Si", "Si", "Si", "Si", "Pt", "Pt", "Pt", "Pt", "Si", "Si", "Si", "Si", "Pt", "Pt", "Pt", "Pt", "Si", "Si", "Si", "Si", "Pt", "Pt", "Pt", "Pt", "Si", "Si", "Si", "Si", "Pt", "Pt", "Pt", "Pt", "Si", "Si", "Si", "Si", "Pt", "Pt"], "cartesian_positions_angstrom": [[5.867, 7.694, -15.641], [1.884, 3.749, -15.609], [3.574, 6.831, -15.45], [7.486, 2.856, -15.432], [7.274, 5.245, -15.162], [4.302, 3.667, -15.141], [3.405, 1.348, -15.081], [0.516, 7.327, -14.945], [3.306, 5.375, -13.69], [7.341, 1.296, -13.7], [5.568, 6.138, -13.65], [1.683, 2.226, -13.594], [5.007, 1.621, -13.415], [5.795, 3.811, -13.084], [1.918, 7.808, -13.012], [1.946, 4.007, -12.297], [5.841, 7.773, -12.134], [7.589, 4.024, -11.347], [4.09, 3.84, -11.193], [0.288, 0.047, -11.148], [3.554, 7.772, -11.14], [0.013, 2.062, -9.783], [7.855, 5.902, -9.759], [3.952, 5.819, -9.717], [3.921, 1.894, -9.711], [5.921, 1.935, -8.329], [1.964, 5.851, -8.315], [1.948, 2.004, -8.305], [5.912, 5.932, -8.298], [5.901, 0.009, -6.935], [5.9, 3.925, -6.972], [1.96, 7.856, -6.978], [1.96, 3.93, -6.925], [0.0, 0.0, -5.61], [7.861, 3.931, -5.61], [3.93, 7.862, -5.61], [3.93, 3.931, -5.61], [0.0, 1.965, -4.171], [0.0, 5.896, -4.171], [3.93, 1.965, -4.171], [3.93, 5.896, -4.171], [5.896, 1.965, -2.731], [5.896, 5.896, -2.731], [1.965, 1.965, -2.731], [1.965, 5.896, -2.731], [5.896, 0.0, -1.39], [5.896, 3.931, -1.39], [1.965, 7.862, -1.39], [1.965, 3.931, -1.39], [0.0, 0.0, -0.048], [7.861, 3.931, -0.048], [3.93, 7.862, -0.048], [3.93, 3.931, -0.048], [0.0, 1.965, 1.39], [0.0, 5.896, 1.39], [3.93, 1.965, 1.39], [3.93, 5.896, 1.39], [5.896, 1.965, 2.83], [5.896, 5.896, 2.83], [1.965, 1.965, 2.83], [1.965, 5.896, 2.83], [5.896, 0.0, 4.172], [5.896, 3.931, 4.172], [1.965, 7.862, 4.172], [1.965, 3.931, 4.172], [0.0, 0.0, 5.513], [7.861, 3.931, 5.513], [3.93, 7.862, 5.513], [3.93, 3.931, 5.513], [-0.003, 1.968, 6.952], [0.002, 5.89, 6.952], [3.925, 1.968, 6.955], [3.929, 5.895, 6.95], [5.894, 5.88, 8.384], [1.959, 1.97, 8.394], [1.968, 5.9, 8.392], [5.894, 1.975, 8.389], [5.935, 7.855, 9.709], [1.94, 3.938, 9.749], [2.002, 7.863, 9.74], [5.851, 3.928, 9.762], [3.997, -0.004, 11.055], [-0.032, 3.976, 11.078], [7.893, 7.876, 11.064], [3.879, 3.896, 11.128], [7.849, 2.004, 12.596], [3.909, 5.897, 12.6], [3.901, 1.879, 12.613], [7.786, 5.953, 12.65], [2.017, 0.701, 13.921], [5.829, 4.507, 13.983], [5.787, 7.289, 13.921], [1.455, 3.536, 14.176], [5.885, 1.952, 14.221], [1.937, 5.982, 14.23], [3.48, 5.228, 15.956], [7.398, 1.26, 15.982], [5.76, 5.981, 16.052], [1.823, 2.015, 16.073], [4.364, 1.885, 16.092], [0.427, 5.852, 16.109], [7.3, 3.615, 16.285], [3.344, 7.556, 16.322], [3.434, 3.586, 17.657], [7.358, 7.511, 17.702], [5.693, 4.418, 17.957], [1.764, 0.474, 17.988], [1.004, 3.683, 18.044], [4.934, 7.625, 18.041], [5.828, 2.034, 18.213], [1.885, 5.945, 18.225], [1.995, 2.048, 19.71], [5.916, 5.969, 19.713], [3.64, 5.009, 19.714], [7.573, 1.09, 19.735], [0.445, 5.763, 20.087], [4.389, 1.837, 20.083], [3.453, 7.415, 20.106], [7.38, 3.483, 20.124], [3.415, 3.596, 21.583], [7.346, 7.523, 21.593], [1.763, 0.544, 21.698], [5.692, 4.469, 21.707], [4.94, 7.66, 21.956], [1.009, 3.73, 21.966], [1.911, 6.018, 22.089], [5.834, 2.078, 22.108], [2.004, 2.027, 23.511], [5.938, 5.963, 23.517], [3.659, 5.047, 23.598], [7.587, 1.103, 23.618], [0.455, 5.777, 23.928], [4.402, 1.852, 23.972], [3.485, 7.434, 24.003], [7.401, 3.494, 24.004], [3.436, 3.597, 25.434], [7.348, 7.521, 25.468], [1.778, 0.535, 25.53], [5.694, 4.479, 25.53], [4.935, 7.688, 25.874], [1.034, 3.72, 25.824], [1.904, 5.984, 25.916], [5.843, 2.093, 25.998]]}, "structure_relaxed_in_r2scan": {"lattice_angstrom": [[7.861, 0.0, 0.0], [0.0, 7.861, 0.0], [-3.826, 2.114, 42.876]], "species": ["Pt", "Pt", "Si", "Si", "Pt", "Si", "Pt", "Si", "Pt", "Pt", "Si", "Si", "Si", "Pt", "Pt", "P", "P", "Ga", "Ga", "Ga", "Ga", "As", "As", "As", "As", "Ga", "Ga", "Ga", "Ga", "P", "P", "P", "P", "Ga", "Ga", "Ga", "Ga", "As", "As", "As", "As", "Ga", "Ga", "Ga", "Ga", "P", "P", "P", "P", "Ga", "Ga", "Ga", "Ga", "As", "As", "As", "As", "Ga", "Ga", "Ga", "Ga", "P", "P", "P", "P", "Ga", "Ga", "Ga", "Ga", "As", "As", "As", "As", "Ga", "Ga", "Ga", "Ga", "P", "P", "P", "P", "Ga", "Ga", "Ga", "Ga", "As", "As", "As", "As", "Ga", "Ga", "Ga", "Ga", "Pt", "Pt", "Si", "Si", "Pt", "Pt", "Si", "Si", "Pt", "Pt", "Pt", "Pt", "Si", "Si", "Si", "Si", "Pt", "Pt", "Pt", "Pt", "Si", "Si", "Si", "Si", "Pt", "Pt", "Pt", "Pt", "Si", "Si", "Si", "Si", "Pt", "Pt", "Pt", "Pt", "Si", "Si", "Si", "Si", "Pt", "Pt", "Pt", "Pt", "Si", "Si", "Si", "Si", "Pt", "Pt"], "cartesian_positions_angstrom": [[5.846, 7.744, -15.606], [1.866, 3.82, -15.543], [3.523, 6.926, -15.33], [7.475, 2.961, -15.352], [7.29, 5.336, -15.18], [4.28, 3.754, -15.163], [3.428, 1.44, -15.115], [0.469, 7.436, -15.027], [3.321, 5.409, -13.621], [7.368, 1.338, -13.685], [5.581, 6.151, -13.634], [1.727, 2.225, -13.564], [5.022, 1.652, -13.428], [5.822, 3.833, -13.124], [1.891, 7.798, -13.065], [1.954, 3.992, -12.285], [5.836, 7.8, -12.152], [7.598, 3.995, -11.341], [4.11, 3.832, -11.207], [0.276, 0.027, -11.168], [3.529, 7.737, -11.17], [0.005, 2.037, -9.784], [7.855, 5.885, -9.766], [3.961, 5.805, -9.722], [3.913, 1.88, -9.736], [5.91, 1.921, -8.326], [1.963, 5.847, -8.313], [1.944, 1.997, -8.305], [5.916, 5.92, -8.288], [5.901, -0.001, -6.936], [5.898, 3.915, -6.972], [1.962, 7.852, -6.978], [1.963, 3.925, -6.931], [0.0, 0.0, -5.61], [7.861, 3.931, -5.61], [3.93, 7.862, -5.61], [3.93, 3.931, -5.61], [0.0, 1.965, -4.171], [0.0, 5.896, -4.171], [3.93, 1.965, -4.171], [3.93, 5.896, -4.171], [5.896, 1.965, -2.731], [5.896, 5.896, -2.731], [1.965, 1.965, -2.731], [1.965, 5.896, -2.731], [5.896, 0.0, -1.39], [5.896, 3.931, -1.39], [1.965, 7.862, -1.39], [1.965, 3.931, -1.39], [0.0, 0.0, -0.048], [7.861, 3.931, -0.048], [3.93, 7.862, -0.048], [3.93, 3.931, -0.048], [0.0, 1.965, 1.39], [0.0, 5.896, 1.39], [3.93, 1.965, 1.39], [3.93, 5.896, 1.39], [5.896, 1.965, 2.83], [5.896, 5.896, 2.83], [1.965, 1.965, 2.83], [1.965, 5.896, 2.83], [5.896, 0.0, 4.172], [5.896, 3.931, 4.172], [1.965, 7.862, 4.172], [1.965, 3.931, 4.172], [0.0, 0.0, 5.513], [7.861, 3.931, 5.513], [3.93, 7.862, 5.513], [3.93, 3.931, 5.513], [-0.016, 1.97, 6.953], [-0.016, 5.899, 6.958], [3.917, 1.969, 6.957], [3.916, 5.901, 6.953], [5.874, 5.916, 8.395], [1.944, 1.984, 8.39], [1.95, 5.912, 8.39], [5.881, 1.985, 8.392], [5.878, 7.888, 9.743], [1.939, 3.952, 9.74], [1.942, 7.88, 9.736], [5.858, 3.95, 9.742], [3.907, 0.033, 11.072], [-0.034, 3.966, 11.069], [7.843, 7.883, 11.084], [3.892, 3.947, 11.092], [7.824, 2.008, 12.603], [3.896, 5.929, 12.602], [3.858, 1.986, 12.657], [7.796, 5.926, 12.645], [1.97, 0.567, 14.052], [5.862, 4.496, 14.047], [5.776, 7.257, 13.998], [1.792, 3.341, 14.018], [5.856, 1.926, 14.225], [1.927, 5.864, 14.227], [3.439, 5.229, 15.999], [7.367, 1.297, 15.996], [5.742, 5.933, 16.134], [1.808, 1.997, 16.142], [4.359, 1.863, 16.112], [0.413, 5.804, 16.101], [7.329, 3.62, 16.422], [3.388, 7.551, 16.42], [3.478, 3.57, 17.672], [7.407, 7.507, 17.673], [5.728, 4.366, 18.055], [1.799, 0.423, 18.066], [1.055, 3.642, 18.109], [4.988, 7.57, 18.105], [5.817, 1.968, 18.267], [1.888, 5.895, 18.27], [2.004, 2.015, 19.788], [5.932, 5.947, 19.793], [3.655, 4.999, 19.72], [7.581, 1.069, 19.727], [0.453, 5.736, 20.134], [4.386, 1.806, 20.136], [3.461, 7.395, 20.13], [7.386, 3.463, 20.131], [3.459, 3.595, 21.606], [7.39, 7.524, 21.617], [1.808, 0.506, 21.755], [5.74, 4.43, 21.765], [4.99, 7.612, 21.943], [1.058, 3.686, 21.936], [1.911, 5.978, 22.116], [5.839, 2.039, 22.128], [2.006, 2.025, 23.551], [5.943, 5.956, 23.564], [3.661, 5.045, 23.616], [7.586, 1.101, 23.637], [0.439, 5.773, 23.934], [4.387, 1.841, 23.963], [3.507, 7.432, 23.952], [7.417, 3.499, 23.951], [3.48, 3.589, 25.462], [7.391, 7.517, 25.512], [1.812, 0.494, 25.505], [5.733, 4.444, 25.54], [4.985, 7.656, 25.808], [1.074, 3.703, 25.764], [1.933, 5.96, 25.856], [5.876, 2.06, 25.917]]}}], "notes_on_the_results": {"notes": ["the search could add or remove atoms at the chemical potentials given, as if from a reservoir, and the interface energy includes what that gained; had the two crystals been their only source, with pure elements left over or the alloy's proportions shifted, the same cells would give 1.38 J/m², or less if those elements reacted in turn", "along (001) this ordered alloy is a stack of pure planes, and the search tried only three of each face's four endings, so which parent compound's layer meets the contact, and a surplus of up to a plane, may come from that limit or from only a slight preference"]}, "run_times": ["structure search with the learned potential PET-MAD, 4 runs (130 to 203 atoms): 552 to 950 s each on 16 vCPUs (AMD EPYC).", "r²SCAN relaxation in our DFT code, 3 runs (130 to 151 atoms): 224 to 282 s each on 16 vCPUs (AMD EPYC).", "r²SCAN single point in our DFT code (130 atoms): 563 s on 16 vCPUs (AMD EPYC).", "r²SCAN single point in our DFT code, 2 runs (143 to 151 atoms): 173 to 256 s each on 16 vCPUs (AMD EPYC, Intel Xeon)."]}